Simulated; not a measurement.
{"formula": "Sn3O4", "space_group": "Pbam", "property": "Seebeck coefficient against doping and temperature", "of": {"carriers": "holes"}, "method": {"name": "Boltzmann equation at a constant relaxation time, on HSE06's bands with spin–orbit coupling, as our own script fitted them to its levels and r²SCAN's", "program": "The DFT code and BoltzTraP2 26.3.1", "known_error": "In our only tests with gaps over 1 eV in r²SCAN, on three oxides and TiCoSb, whose gaps reach 2.2 eV, it fell short of all 14 measured coefficients, typically by a third. Our checks add no k-points between the lines that a note describes, so a value can occasionally be off by several times what they show, above all where many bands cross near an edge, as in a supercell."}, "notes": ["Each mass is that of one parabolic band with as many holes and the same conductivity or Seebeck coefficient.", "The values without an axis are for grains of all orientations side by side.", "While one sign of carrier conducts, the coefficient depends on how the relaxation time changes with energy, and not on its length. The second set of values has scattering in proportion to the density of states, which in doped crystals missed measurements by more, nearly always falling short, and sometimes had the wrong sign.", "The highest power factor is sought among the dopings of 10¹⁷ to 10²¹ per cm³ that give the coefficient the carriers' own sign, and leave the Fermi level within 0.5 eV of the gap.", "Doping only moves the Fermi level in the static crystal's bands, which is crude at 10²¹ per cm³. Phonon drag and polarons are left out, and whether the crystal can be so doped or so heated isn't calculated.", "The remaining notes are on the crystal's structure and ground state.", "The gap in r²SCAN is typically 20 to 30% too narrow, by our tests."], "caution": "The crystal's structure or ground state is in some doubt; see the notes after the results.", "values": {"net_doping_per_cm3": [1e+18, 1e+19, 1e+20, 1e+21], "seebeck_coefficient_microvolt_per_K": {"300 K": [534, 338, 157, 44], "600 K": [629, 431, 239, 80], "900 K": [679, 481, 285, 106]}, "seebeck_coefficient_with_scattering_by_density_of_states_microvolt_per_K": {"300 K": [482, 285, 107, 20], "600 K": [569, 372, 181, 44], "900 K": [623, 425, 231, 70]}, "seebeck_coefficient_by_axis_microvolt_per_K": {"a": {"300 K": [530, 333, 152, 23], "600 K": [615, 417, 224, 52], "900 K": [657, 459, 262, 75]}, "b": {"300 K": [531, 335, 151, 41], "600 K": [619, 421, 228, 64], "900 K": [662, 464, 267, 79]}, "c": {"300 K": [538, 341, 161, 51], "600 K": [638, 440, 249, 92], "900 K": [692, 494, 299, 121]}}, "conductivity_over_relaxation_time_1e18_per_ohm_m_s": {"300 K": [0.033, 0.33, 3.2, 24], "600 K": [0.029, 0.29, 2.8, 22], "900 K": [0.025, 0.25, 2.4, 20]}, "conductivity_over_relaxation_time_by_axis_1e18_per_ohm_m_s": {"a": {"300 K": [0.02, 0.2, 1.9, 11], "600 K": [0.016, 0.16, 1.6, 9.9], "900 K": [0.013, 0.13, 1.2, 8.4]}, "b": {"300 K": [0.026, 0.26, 2.5, 16], "600 K": [0.022, 0.22, 2.1, 14], "900 K": [0.018, 0.18, 1.7, 12]}, "c": {"300 K": [0.053, 0.53, 5.1, 43], "600 K": [0.049, 0.49, 4.8, 41], "900 K": [0.045, 0.45, 4.4, 39]}}, "undoped_seebeck_coefficient_microvolt_per_K": {"900 K": -313}, "undoped_seebeck_coefficient_with_scattering_by_density_of_states_microvolt_per_K": {"900 K": -72}, "undoped_seebeck_coefficient_by_axis_microvolt_per_K": {"a": {"900 K": null}, "b": {"900 K": 7}, "c": {"900 K": -468}}, "undoped_conductivity_over_relaxation_time_1e18_per_ohm_m_s": {"900 K": 0.00027}, "undoped_conductivity_over_relaxation_time_by_axis_1e18_per_ohm_m_s": {"a": {"900 K": 8.6e-05}, "b": {"900 K": 0.00014}, "c": {"900 K": 0.00059}}, "undoped_carriers_of_each_sign_per_cm3": {"900 K": 4100000000000000.0}, "fermi_level_below_the_valence_band_top_eV": {"300 K": [-0.1, -0.03, 0.04, 0.21], "600 K": [-0.25, -0.13, 0.0, 0.2], "900 K": [-0.43, -0.25, -0.07, 0.18]}, "conductivity_mass_in_electron_masses": {"300 K": [0.86, 0.86, 0.89, 1.2], "600 K": [0.98, 0.98, 1.0, 1.3], "900 K": [1.1, 1.1, 1.2, 1.4]}, "seebeck_mass_in_electron_masses": {"300 K": [1.4, 1.4, 1.4, 1.5], "600 K": [1.4, 1.4, 1.4, 1.4], "900 K": [1.4, 1.4, 1.4, 1.3]}, "highest_power_factor_over_relaxation_time_1e10_W_per_m_K2_s": {"300 K": 7.9, "600 K": 19, "900 K": 27}, "doping_at_that_power_factor_per_cm3": {"300 K": 2e+20, "600 K": 3e+20, "900 K": 4e+20}, "seebeck_coefficient_at_that_power_factor_microvolt_per_K": {"300 K": 130, "600 K": 153, "900 K": 171}, "gap_of_these_bands_eV": 1.77}, "structure": {"cell": {"a": 7.695, "b": 9.302, "c": 3.234}, "sites": [["Sn", "2a", 0, 0, 0], ["Sn", "4h", 0.1054, 0.3164, 0.5], ["O", "4g", 0.1682, 0.1726, 0], ["O", "4h", 0.1219, 0.8959, 0.5]], "relaxed_in": "r²SCAN", "starting_structure": "a guess, made by putting other elements into another crystal's structure, and relaxing or resizing it with learned potentials"}, "ground_state": {"method": "r²SCAN", "program": "dft", "energy_above_hull_meV_per_atom": 118, "magnetic_order": "none"}, "notes_on_the_results": {"notes": ["The bands are r²SCAN's, corrected by a fit to HSE06's own levels at 39 k-points. Near the edges the fit misses a point that is left out of it by about 1 meV, on average.", "The bands have a gap of 1.77 eV, against a gap of 1.33 eV in r²SCAN with spin–orbit coupling.", "Within 0.3 eV of their top, the valence bands have maxima at the zone-boundary point k = (0, 0.5, 0.5) (one valley, shared by 2 bands). Here k is in the reciprocal axes of the conventional cell. Valleys with a barrier of under 15 meV between them count as one. Where two bands cross, the interpolation can make the crossing look like a valley.", "The sums count the calculated bands' states within 1.2 eV of the band edges, with BoltzTraP2's limit on the Fermi function's argument (fd._FD_XMAX) set to 60. For the second set, our script finds the mean squared velocity at each energy in bins of 0.005 meV, on up to eight randomly shifted k-meshes.", "BoltzTraP2 interpolated the bands from 651 k-points that symmetry leaves distinct, and misses further points near the edges by about 1 meV. The crystal's lattice planes lie up to 9.3 Å apart, so each k-point near a band edge was put on a line of 12 across the zone, at right angles to those planes. As a check, the sums were repeated with lines of half as many, and with a Fourier series that is smoother from one line to the next, each time with other random shifts. That changes the given tables of Seebeck coefficients and conductivities by 4% or less, with a coefficient's size taken as at least 86 μV/K and at most 500. Any that it changes by over 5%, or doesn't give, is null, as is an axis's coefficient wherever its conductivity is. So is any mass or power factor that rests on one, or itself changes by over 10%, or whose best doping isn't settled.", "The undoped values hang on the gap, and the coefficient above all on the assumption that electrons and holes have the same relaxation time. At 900 K they hold only for a perfect crystal, since a real one's defects can outnumber so few carriers. At 300 and 600 K so few carriers cross the gap that they aren't given.", "The remaining notes are on the crystal's structure and ground state.", "Another structure of this formula, one built by analogy with a form of Pb₃O₄, in space group P4_2/mbc, lies 81 meV per atom below the crystal."]}, "run_times": {"this_property": ["r²SCAN+SOC single point with band energies, 8 runs (14 atoms, 40 k-points): from 6 s (bands at 11 k-points) to 25 s (bands at 114 k-points) on 16 vCPUs, summing to 2.2 min.", "Gaussian-process model of a hybrid's correction to the bands, 3 runs: 1 s each on 4 vCPUs (Intel Xeon), summing to 3 s.", "HSE06+SOC single point with band energies, 2 runs (14 atoms, 20 k-points, light settings): 99 s (bands at 12 k-points) and 1.8 min (bands at 18 k-points) on 16 vCPUs.", "r²SCAN+SOC single point with band energies, 3 runs (14 atoms, 40 k-points): from 62 s (bands at 94 k-points) to 83 s (bands at 95 k-points) on 16 vCPUs (Intel Xeon), summing to 3.5 min.", "BoltzTraP2, band interpolation and Boltzmann transport, 3 runs (14 atoms, 6 bands): from 10 s (549 irreducible k-points) to 13 s (651 irreducible k-points) on 4 vCPUs (AMD EPYC), summing to 34 s.", "BoltzTraP2, band interpolation and search for valleys (14 atoms, 6 bands, 374 irreducible k-points): 3 s on 4 vCPUs (AMD EPYC).", "Together these used 2.5 vCPU-hours."]}}